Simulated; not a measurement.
{"formula": "Ru2Ge3", "space_group": "P-4c2", "property": "relaxed structure and ground state", "method": {"name": "AM05", "program": "VASP 6.6.1", "in_general": "The crystal is relaxed with density functional theory in VASP, a plane-wave PAW code, using AM05, a GGA functional, with spin. DFT starts from a learned potential's guess (PET-MAD or PET-OMat) where that lies near the starting structure, and from the starting structure too where the guess goes far. A few collinear magnetic orders are tried wherever a moment survives, and the relaxation keeps the starting symmetry unless such an order lowers it. All this is at 0 K, for perfectly ordered crystals, without zero-point energy, spin–orbit coupling, a Hubbard U or long-range dispersion forces. VASP gives the energies, forces and stresses, and our own optimiser moves the atoms and the cell, with the stress corrected for the finite cutoff."}, "structure": {"cell": {"a": 5.703, "c": 9.204}, "sites": [["Ru", "2a", 0, 0, 0.25], ["Ru", "2d", 0.5, 0.5, 0], ["Ru", "4i", 0, 0.5, 0.1252], ["Ge", "4e", 0.3276, 0.3276, 0.25], ["Ge", "8j", 0.1497, 0.2832, 0.9145]], "relaxed_in": "AM05", "starting_structure": "a calculated one from the Materials Project", "before_relaxation": {"space_group": "P-4c2", "cell": {"a": 5.739, "c": 9.28}, "sites": [["Ru", "2a", 0, 0, 0.25], ["Ru", "2d", 0.5, 0.5, 0], ["Ru", "4i", 0, 0.5, 0.1235], ["Ge", "4e", 0.3267, 0.3267, 0.25], ["Ge", "8j", 0.1515, 0.2824, 0.9144]]}}, "values": {"volume_Å3_per_atom": 14.97, "density_g_per_cm3": 9.32, "formation_energy_eV_per_atom": -0.385, "band_gap_eV": 0.32, "least_direct_gap_eV": 0.32, "magnetic_order": "none"}, "notes_on_the_results": {"notes": ["Relaxed Ru₂Ge₃: space group P-4c2, 20 atoms in the primitive cell, 14.97 Å³ per atom, 9.32 g/cm³", "Neighbours: Ru1 has 6 Ge (4 at 2.37 and 2 at 2.64 Å) and 4 Ru at 3.07 Å. Ru2 has 8 Ge (4 at 2.48 and 4 at 2.69 Å) and 4 Ru at 3.08 Å. Ru3 has 8 Ge (6 at 2.40 to 2.59 and 2 at 3.06 Å) and 4 Ru (2 at 3.07 and 2 at 3.08 Å). Ge1 has 5 Ru (2 at 2.40, 1 at 2.64 and 2 at 2.69 Å) and 3 Ge (1 at 2.78 and 2 at 2.87 Å). Ge2 has 5 Ru (4 at 2.37 to 2.59 and 1 at 3.06 Å) and 4 Ge (1 at 2.87, 1 at 3.01 and 2 at 3.03 Å).", "Formation energy: −0.385 eV per atom, from hcp Ru (space group P6_3/mmc) and Ge (space group Fd-3m).", "Magnetism: no moments survive from a start with parallel spins.", "Band gap (AM05): 0.32 eV, direct, at Γ."]}, "run_times": {"this_calculation": ["VASP, AM05 single point, 2 runs (20 atoms): 73 s (64 k-points) and 96 s (16 k-points, spin-polarised, light settings) on 32 vCPUs (AMD EPYC).", "The learned potential PET-OMat, finite-difference Hessian to precondition DFT's relaxation (20 atoms): 8 s on 4 vCPUs (Intel Xeon).", "VASP, AM05 relaxation (20 atoms, 36 k-points, 4 steps): 6.5 min on 32 vCPUs (AMD EPYC).", "VASP, AM05 single point with band energies (20 atoms, 64 k-points, bands at 81 k-points): 5.2 min on 32 vCPUs (AMD EPYC).", "Together these used 7.7 vCPU-hours."]}}